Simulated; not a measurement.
{"formula": "CeCu2Si2", "space_group": "I4/mmm", "property": "relaxed structure and ground state", "method": {"name": "r²SCAN+D3", "program": "dft", "in_general": "The crystal is relaxed with density functional theory in a plane-wave PAW code, using r²SCAN+D3, with spin. That is r²SCAN, a meta-GGA functional, with the D3(BJ) correction for dispersion forces. DFT starts from a learned potential's guess (PET-MAD or PET-OMat) where that lies near the starting structure, and from the starting structure too where the guess goes far. A few collinear magnetic orders are tried wherever a moment survives, and the relaxation keeps the starting symmetry unless such an order lowers it. All this is at 0 K, for perfectly ordered crystals, without zero-point energy, spin–orbit coupling or a Hubbard U. D3 adds an attraction between pairs of atoms, whose strength goes by their elements and their numbers of neighbours. It is used with Becke–Johnson damping and without its three-body term. D4 has one, but its pair terms differ too, since they depend on charges and have other fitted numbers. In the binding between layers, chains or molecules, that difference outweighed the triples in about half of 38 crystals that we compared. For some elements the pairs' strength can change abruptly with the number of neighbours, which put steps of up to 75 meV per atom in the energies of their measured crystals as we scaled the cells. Such steps turned up with Cr, Mn, Fe, Co, Ni, Ge, Mo, Tc, Ru, Pd, In, Sn, W, Re, Tl and Pb, though seldom with some of them."}, "notes": ["r²SCAN leaves the 4f electron of trivalent Ce at the Fermi level, which can make an insulator a metal. A partly filled 4f shell has several states in r²SCAN, and a calculation can end in one that is up to 0.1 eV per atom above the lowest."], "caution": "Some of these results are doubtful; see the notes after them.", "values": {"volume_Å3_per_atom": 16.07, "density_g_per_cm3": 6.68, "formation_energy_eV_per_atom": -0.614, "band_gap_eV": 0.0, "magnetic_order": "antiferromagnetic", "net_spin_moment_μB_per_formula_unit": 0.0, "largest_atomic_spin_moment_μB": 0.77}, "structure": {"cell": {"a": 4.036, "c": 9.864}, "sites": [["Ce", "2a", 0, 0, 0], ["Cu", "4d", 0, 0.5, 0.25], ["Si", "4e", 0, 0, 0.379]], "relaxed_in": "r²SCAN+D3", "starting_structure": "a measured one from the Crystallography Open Database", "before_relaxation": {"space_group": "I4/mmm", "cell": {"a": 4.092, "c": 9.91}, "sites": [["Ce", "2a", 0, 0, 0], ["Cu", "4d", 0, 0.5, 0.25], ["Si", "4e", 0, 0, 0.3794]]}}, "measured": ["Measured at 198 K: a = 4.092 Å and c = 9.910 Å (Cao et al., Crystal Growth & Design, 2011; COD 4500157). The relaxed volume is 3.2% smaller. In the measured cell, the relaxed fractional coordinates put every atom within 0.01 Å of its measured place."], "notes_on_the_results": {"notes": ["Relaxed CeCu₂Si₂: space group I4/mmm, 5 atoms in the primitive cell, 16.07 Å³ per atom, 6.68 g/cm³", "Neighbours: Ce has 8 Si at 3.09 Å and 8 Cu at 3.19 Å. Cu has 4 Si at 2.39 Å, 4 Cu at 2.85 Å and 4 Ce at 3.19 Å. Si has 4 Cu at 2.39 Å, 1 Si at 2.39 Å and 4 Ce at 3.09 Å.", "Formation energy: −0.614 eV per atom, from fcc Ce (space group Fm-3m), fcc Cu (space group Fm-3m) and Si (space group Fd-3m).", "Magnetism: antiferromagnetic, with no net moment. Spins are opposed in half of the Ce–Ce pairs at 4.04 Å and in 2/3 at 5.70 Å. The spins form alternating (101) layers, 3.7 Å apart. The moments within atomic spheres, whose radii are about 0.4 of each atom's shortest bond and so grow with it, are Ce ±0.77 μB.", "This is the lowest state found from five collinear starts. On the structure relaxed from parallel spins, rougher runs with fewer k-points give the states these energies in meV per Ce, by the share of Ce–Ce pairs that are opposed: this order (half at 4.04 Å and 2/3 at 5.70 Å), −91; all at 4.04 Å and 1/3 at 5.70 Å, −0.7; parallel, 0; none at 4.04 Å and 2/3 at 5.70 Å, +82. With each relaxed and with the full k-points, this state lies 10.6 meV per Ce below parallel spins. The list leaves out the state without moments, which lies at +100.", "The list's differences are far larger than the final runs', so its states probably have other fillings of the orbitals, and those differences aren't couplings of the spins.", "Band gap (r²SCAN+D3): none, so it is a metal. The density of states at the Fermi level, averaged over about 0.1 eV, is 0.44 per eV per atom."]}, "run_times": {"this_calculation": ["r²SCAN+D3 single point, 9 runs: from 18 s (5 atoms, 400 k-points, light settings) to 70 s (10 atoms, 216 k-points, spin-polarised, light settings) on 4 vCPUs, summing to 5.9 min.", "r²SCAN+D3 single point, 4 runs (10 atoms, spin-polarised): from 26 s (256 k-points, light settings) to 3.9 min (576 k-points) on 16 vCPUs (AMD EPYC), summing to 9.3 min.", "r²SCAN+D3 relaxation (5 atoms, 512 k-points, spin-polarised, 6 steps): 1.9 min on 4 vCPUs (Intel Xeon).", "r²SCAN+D3 relaxation, 3 runs (spin-polarised, 4 steps): from 24 s (5 atoms, 1,125 k-points) to 5.8 min (10 atoms, 240 k-points) on 16 vCPUs, summing to 7.3 min.", "r²SCAN+D3 single point with band energies (10 atoms, 576 k-points, bands at 414 k-points, spin-polarised): 1.7 min on 16 vCPUs (AMD EPYC).", "s-dftd3, D3 dispersion energies at several volumes (5 atoms): 1 s on 4 vCPUs (Intel Xeon).", "Together these used 5.4 vCPU-hours."]}}